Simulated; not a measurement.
{"formula": "Y2Ti2O7", "space_group": "Fd-3m", "property": "the electronic and static permittivities, Born charges and optical vibrations at Γ", "method": {"name": "a repeat of the dielectric response, starting from the crystal as relaxed in r²SCAN", "program": "VASP 6.6.1", "run_in": "r²SCAN", "the_first_calculation_was_run_in": "r²SCAN", "as_run": ["VASP calculated the response to a field from finite fields, and the vibrations at Γ from displacements in r²SCAN, for the crystal as our DFT code relaxed it."], "by_quantity": ["birefringence: r²SCAN, of the electrons alone, at long wavelengths; in size", "refractive index: r²SCAN, of the electrons alone, at long wavelengths"], "the_first_calculation_in_general": "Perturbation theory gives the electronic permittivity and, except in most magnets, the Born charges. Where it can't take the ground state's functional, another stands in. Harmonic vibrations give the ions' part. Against measurements, r²SCAN's electronic permittivity was typically 5% off (HSE06's 2%), at worst 31% high or 66% low, and the top frequency 3%. Across 120 crystals, r²SCAN's static permittivity was typically 4% off below 20, and 21% above. Our DFT code gives the electrons' response and force constants. A repeat uses VASP. Our own scripts take slopes where runs give only forces or Berry phases, impose symmetry and sum rules, find the modes, and apply Gonze and Lee's formulas.", "caveats": ["VASP's response to a field is on a fixed k-mesh, and unlike our DFT code's has no test of its own error."]}, "notes": ["VASP calculated the response to a field from finite fields, and the vibrations at Γ from displacements in r²SCAN, for the crystal as our DFT code relaxed it.", "VASP's response to a field is on a fixed k-mesh, and unlike our DFT code's has no test of its own error. We set its finite fields up to 2.5 times as strong as those from which VASP warns of tunnelling."], "values": {"electronic_permittivity": 5.36, "static_permittivity": 248.7, "refractive_index": 2.314, "birefringence": 0, "lowest_optical_vibration_at_Γ_in_cm⁻¹": 32, "highest_vibration_at_Γ_without_the_longitudinal_shift_in_cm⁻¹": 783, "highest_vibration_at_Γ_with_the_longitudinal_shift_in_cm⁻¹": 783}, "structure": {"origin_choice": 2, "cell": {"a": 10.095}, "sites": [["Y", "16c", 0, 0, 0], ["Ti", "16d", 0.5, 0.5, 0.5], ["O", "8a", 0.125, 0.125, 0.125], ["O", "48f", 0.4204, 0.125, 0.125]], "relaxed_in": "r²SCAN", "starting_structure": "a measured one from the Crystallography Open Database"}, "notes_on_the_results": {"notes": ["Electronic permittivity ε∞, with the ions held: 5.36. Well below the gap and above the vibrations, the mean gives a refractive index of 2.314.", "Born charges in e, as means over directions: Y +3.91, Ti +6.44, O1 −2.66, O2 −3.01 (principal values −4.79, −2.41 and −1.83).", "Static permittivity, with the ions free and the cell held: 249. Of the 243 that the ions add to the mean, 178 comes from the vibration at 58 cm⁻¹ (kinetic energy 79% Ti and 15% Y) and 51.2 from that at 129 cm⁻¹ (60% Y and 40% O). The polar vibrations' mean frequency, weighted by what each adds and taken over inverse squares, is 65 cm⁻¹.", "Optical vibrations at Γ, without the longitudinal shift, run from 32 to 783 cm⁻¹, and number 63. The lowest one's kinetic energy is 51% Ti and 49% Y, and the highest one's 100% O. With the field that a long polar wave brings, the polar vibrations reach 730 cm⁻¹ at most, so the highest frequency is still the 783 of one that isn't polar."]}, "run_times": {"this_calculation": ["VASP, r²SCAN finite-field permittivity and Born charges with their ground state (22 atoms, 4×4×4 k-mesh): 4.0 h on 16 vCPUs (AMD EPYC).", "VASP, r²SCAN forces in one displaced cell for Γ phonons, 6 runs (22 atoms, 4×4×4 k-mesh): 5.0 to 7.3 min each on 16 vCPUs (AMD EPYC), summing to 36 min.", "Together these used 74 vCPU-hours."]}}